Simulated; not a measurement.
{"formula": "Ca2Ni3RuP4", "space_group": "P-4m2", "property": "orbital make-up of the electronic states", "method": {"name": "r²SCAN, with Löwdin's projections of the states", "program": "our DFT code", "known_error": "In our tests on 61 crystals, our DFT code and VASP agreed within 0.05 eV on a centre and 1 point on a share nine times in ten, but another choice of orbitals often changes a share by 10 to 60% of itself, and typically moves a centre by 0.1 eV, or by 0.3 for an early metal's d and 0.7 for a metal's p."}, "notes": ["Our DFT code projects the states on free atoms' orbitals, made orthogonal by Löwdin's method, and our own script averages over energy, so counts and shares are approximate.", "A shell's centre is the mean energy of the middle 80% of its filled states, over all its element's atoms, and its marks are the means around their 10% and 90% points. Its count includes its share of the bonds, so a formally empty shell has one too.", "Energies are from the Fermi level, and states are counted down to −12 eV, or −17 for P 3p. A shell may have gaps between its marks, so its centre is a mean and needn't be a level. Weight in a distant band can pull a mark far out, and the centre too.", "Densities of states are of both spins, and are converged to about 5%, except beside narrow peaks and in dips. Those at the Fermi level are averaged over about 0.1 eV, so beside a steep edge they take in its tail.", "The rest of the states lies in shells that aren't named, such as most elements' outer s, or in no orbital, as between the atoms. Most metals' empty p shells aren't projected on, so their neighbours' counts and shares take in part of that weight.", "The empty d shell of Ca is projected on for the shares, and not for the counts.", "The d shell of Ca is wide enough to take in part of the neighbours' states, so its weight at the Fermi level can be too high."], "caution": "The crystal's structure or ground state is in some doubt; see the notes after the results.", "structure": {"cell": {"a": 3.959, "c": 9.334}, "sites": [["Ca", "2g", 0, 0.5, 0.2621], ["Ni", "1a", 0, 0, 0], ["Ni", "2g", 0, 0.5, 0.6164], ["Ru", "1b", 0.5, 0.5, 0], ["P", "1c", 0.5, 0.5, 0.5], ["P", "1d", 0, 0, 0.5], ["P", "2g", 0, 0.5, 0.8627]], "relaxed_in": "r²SCAN", "starting_structure": "a calculated one from the Alexandria database"}, "values": {"filled_shells": {"Ni 3d": {"electrons_per_atom": 8.9, "centre_eV": -2.65, "lower_mark_eV": -4.7, "upper_mark_eV": -1.3}, "Ru 4d": {"electrons_per_atom": 7.5, "centre_eV": -3.07, "lower_mark_eV": -5.8, "upper_mark_eV": -0.9}, "P 3p": {"electrons_per_atom": 3.9, "centre_eV": -4.62, "lower_mark_eV": -7.0, "upper_mark_eV": -1.3}}, "states_at_the_fermi_level_per_eV_per_atom": 0.59, "mean_states_per_eV_per_atom_in_ranges_from_the_fermi_level": {"−1.5 to 0 eV": 0.49, "−0.3 to 0 eV": 0.49, "0 to 0.3 eV": 0.55, "0 to 1.5 eV": 0.41}, "shares_at_the_fermi_level_percent": {"Ni 3d": 30, "P 3p": 26, "Ru 4d": 21, "Ca 3d": 11, "the rest": 12}, "states_at_the_fermi_level_per_eV_per_atom_of_its_element": {"Ca 3d": 0.33, "Ni 3d": 0.59, "Ru 4d": 1.22, "P 3p": 0.38}}, "ground_state": {"method": "r²SCAN", "program": "our DFT code", "energy_above_hull_meV_per_atom": 73, "magnetic_order": "antiferromagnetic", "kind_of_order_is_decided_in_this_method": false}, "notes_on_the_results": {"notes": ["Within 1.5 eV of the Fermi level the density of states, per eV and atom and averaged over about 0.1 eV, is highest (0.93) at the lower end of that range. Within 1.5 eV of the Fermi level it is lowest (0.30) at +1.35 eV.", "The remaining notes are on the crystal's structure and ground state.", "The magnetic order is undecided, since the lowest states are too close to rank with confidence. DFT often gives a metal weak moments that the real one lacks, so this one's may not be real."]}, "run_times": {"this_property": ["Our DFT code, r²SCAN single point with density of states, 2 runs (20 atoms, 243 k-points, 1,156-point k-mesh for the density of states, spin-polarised): 1.7 to 2.0 min each on 16 vCPUs (AMD EPYC).", "Of these, the runs added for the analysis of the shells (methods run: r²SCAN) used 31 vCPU-minutes.", "Of these, the runs added for the analysis of the Fermi level (methods run: r²SCAN) used 27 vCPU-minutes.", "A calculation may also rest on runs that weren't added for it."]}}